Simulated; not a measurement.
{"material": "amorphous SiO₂/largely crystalline HfO₂ with an oxide layer of 75% Ba and 25% Ge", "family": "dipole layers between amorphous silica and largely crystalline hafnia", "design": {"dopant": "Ba", "codopant": "Ge", "share": 25}, "added_cations_1e14_per_cm2": {"Ba": 5.44, "Ge": 1.81}, "method": "Learned potentials made this structure. NEP89 quenched the two films, and PET-MAD relaxed them, and then, with every mass set to 25 u, melted the middle of the stack at 5000 K, held it at 3200 K for 4.5 ps, cooled it to 1400 K in 9 ps and then to 100 K, and relaxed it. r²SCAN at 500 eV (PAW, Γ point, dipole correction) then relaxed it for up to 12 steps, towards 0.12 eV/Å. Atoms tagged 0 stayed where the potentials put them, and those tagged 2 moved as one body. The undoped stacks' and crystalline oxides' values were calculated beforehand in the DFT code, with the same PAW files. A threshold shift is the vacuum step of a blank, which is the same stack with a layer of HfO₂, less this stack's.", "check_against_measurements": "This method missed its check: for six elements, differences between mean shifts were 0.32 V off, where 0.25 was allowed and predicting no change gives 0.44. That supports a large change's direction, and not its size. The other quantities are unchecked. No measured shift was compared for Ba. No measured shift was compared for Ge.", "limits": "There is no silicon channel, gate metal or fixed charge, and the layer was put at the interface by hand. The potentials have no explicit long-range electrostatics. PET-MAD's energies favour large dipoles more than r²SCAN's do, so it probably exaggerates differences between layers. The slab's free faces can set its gap. The melt's height is fixed by an assumed volume for each oxide, which the added thickness mostly repeats.", "note": "This is one small glass. Its step scatters from glass to glass by 0.6 to 1.2 V, depending on the layer, so only the mean of many is a prediction. A state's shares are as the DFT code divides it among the atoms, and another division would give other shares.", "zero_of_the_shifts": "The blank only adds HfO₂ to HfO₂, which should shift nothing, yet its vacuum step lies 0.26 ± 0.05 V from that of the stack with no layer, for an unknown cause. So the zero of these shifts is unsure by about that much, and those from the blank were mostly more negative than the measured ones.", "threshold_shift_of_all_cells_V": {"mean": -1.152, "standard_error": 0.093, "cells": 126, "mean_from_the_stack_with_no_layer": -0.889}, "r2SCAN": {"vacuum_step_hafnia_less_silica_eV": -0.205, "slab_gap_eV": 4.167, "highest_filled_state_shares": {"O": 0.94, "Si": 0.0, "Hf": 0.05, "Ba": 0.0, "Ge": 0.0}, "lowest_empty_state_shares": {"O": 0.55, "Si": 0.02, "Hf": 0.3, "Ba": 0.04, "Ge": 0.08}, "threshold_shift_V": -0.249, "largest_force_left_eV_per_angstrom": 2.331, "dopants": {"Ba": {"effective_coordination_number": 6.44, "oxygen_bond_angstrom": 2.754, "share_of_its_oxygens_on_Si": 0.69, "share_of_its_oxygens_on_Hf": 0.38}, "Ge": {"effective_coordination_number": 3.96, "oxygen_bond_angstrom": 1.768, "share_of_its_oxygens_on_Si": 0.12, "share_of_its_oxygens_on_Hf": 0.75}}, "Si_O_Si_bridges": 41, "oxygens_on_one_Si": 14, "O_O_bonds": 0}, "structure_from_the_learned_potentials": {"cell_angstrom": [10.5, 10.5, 30.0], "elements": "O O Si Si Si O O O Si O O Si O O Si O Si O Si Si O O O O O Si O Si O O O O Si O Si Si O O Si O O O O Si O O O O O O Si O O Si O O O O O O Si O Si O Si Si O O O Si Si O O O O O O O Hf O O Hf O Hf O Hf Hf O Hf O Hf Hf O O Hf O O O Hf O O O O O O Hf O O Hf O O Hf O O Hf O Hf O Hf O Hf Hf Hf O Hf O Hf O O O Hf O O O O O O O O O Hf O O Hf Ba O O Ge O Ba O O O O Ba Ge O O Ba Ba O Ba", "tags": "111000111001100110111010000111100000001000100111101011110011111010111000221111211121221112211211222122211221112111112111122122111212121122111112111111111111111111", "positions_angstrom": [[5.823, 5.756, 14.325], [9.492, 0.269, 11.149], [0.521, 5.773, 11.306], [5.177, 0.056, 7.054], [10.236, 8.836, 7.44], [8.065, 0.122, 8.753], [2.601, 3.241, 17.924], [3.606, 0.427, 10.362], [4.613, 8.728, 12.384], [1.141, 4.42, 7.833], [4.697, 5.555, 5.873], [1.61, 2.837, 11.909], [3.646, 9.826, 13.036], [2.021, 5.082, 5.469], [1.091, 3.98, 6.267], [1.178, 6.703, 12.398], [6.656, 6.86, 13.542], [6.965, 6.523, 7.017], [9.003, 9.907, 9.938], [4.61, 4.084, 9.393], [1.075, 6.126, 9.762], [5.476, 10.496, 8.617], [7.789, 6.675, 9.348], [4.266, 1.364, 6.655], [8.49, 2.088, 7.024], [3.159, 6.142, 5.999], [2.283, 10.496, 5.683], [5.227, 0.193, 10.203], [0.694, 4.187, 11.742], [1.702, 2.247, 10.394], [5.464, 4.023, 10.77], [9.384, 10.019, 6.644], [2.674, 8.983, 6.197], [4.204, 9.258, 6.774], [2.622, 1.268, 6.667], [8.585, 3.684, 6.68], [8.774, 4.814, 7.861], [2.877, 6.382, 7.586], [2.872, 1.618, 9.532], [6.706, 0.15, 6.448], [2.934, 7.616, 5.315], [1.292, 8.655, 7.028], [3.01, 3.072, 12.6], [8.154, 0.487, 7.175], [1.854, 2.555, 6.088], [8.344, 8.616, 10.818], [3.244, 4.889, 9.616], [5.784, 8.277, 13.494], [4.085, 2.587, 9.066], [9.471, 7.399, 7.247], [3.6, 4.274, 16.979], [7.084, 4.106, 6.09], [7.033, 6.596, 11.964], [8.144, 3.31, 12.992], [6.5, 2.886, 13.073], [8.002, 7.277, 14.391], [10.009, 3.853, 5.834], [5.543, 4.683, 8.237], [10.239, 0.137, 14.757], [9.442, 6.123, 11.248], [8.155, 6.992, 10.868], [6.108, 1.446, 10.801], [10.417, 1.64, 14.073], [2.164, 1.002, 8.227], [6.429, 2.908, 11.4], [2.068, 5.464, 8.65], [0.879, 1.596, 12.766], [5.585, 9.484, 11.207], [3.81, 7.505, 11.81], [8.352, 6.4, 7.879], [6.032, 5.204, 6.763], [10.206, 9.215, 9.02], [9.427, 3.472, 23.04], [1.921, 10.333, 22.422], [10.154, 1.923, 21.186], [10.376, 3.543, 18.848], [1.462, 0.871, 16.781], [9.492, 1.526, 17.1], [3.364, 8.733, 22.87], [8.159, 5.51, 16.875], [7.143, 4.989, 20.52], [9.139, 8.572, 19.191], [10.006, 8.816, 24.685], [5.919, 3.799, 21.778], [1.952, 1.738, 24.346], [3.133, 1.696, 22.684], [8.177, 1.368, 18.89], [5.01, 5.807, 21.824], [1.092, 6.564, 17.131], [4.181, 3.515, 22.836], [8.739, 1.554, 22.836], [0.716, 0.217, 20.701], [0.12, 8.625, 20.534], [6.863, 4.889, 23.581], [6.147, 10.414, 21.629], [8.602, 4.509, 13.921], [9.818, 7.166, 22.799], [7.265, 7.879, 24.611], [5.989, 6.753, 23.66], [6.105, 0.558, 15.34], [9.932, 10.308, 22.545], [1.557, 3.688, 22.547], [2.033, 8.784, 24.5], [6.903, 2.41, 22.71], [9.678, 0.089, 19.36], [0.678, 7.059, 24.26], [1.775, 6.948, 22.561], [2.207, 1.972, 20.804], [6.383, 7.025, 20.57], [2.138, 5.178, 20.642], [1.944, 5.164, 24.569], [3.708, 1.673, 19.274], [7.502, 8.936, 20.713], [0.25, 7.15, 15.486], [0.674, 2.879, 17.077], [4.873, 2.59, 20.528], [8.772, 5.376, 22.801], [10.339, 6.608, 18.824], [0.696, 3.651, 20.696], [4.867, 1.527, 17.626], [1.418, 7.044, 20.399], [3.076, 5.309, 22.861], [0.564, 3.521, 24.241], [4.562, 9.316, 17.201], [8.434, 8.676, 23.206], [9.948, 1.556, 24.528], [3.654, 8.981, 19.051], [9.733, 5.054, 20.933], [7.754, 3.26, 18.483], [7.432, 10.469, 23.204], [9.231, 5.882, 15.276], [9.968, 5.347, 24.581], [2.247, 0.032, 19.273], [5.449, 8.524, 22.423], [7.527, 6.982, 22.281], [2.971, 8.312, 20.927], [3.994, 6.9, 23.922], [4.36, 0.157, 23.108], [5.03, 7.556, 19.28], [4.728, 10.474, 20.062], [8.626, 5.007, 18.976], [7.498, 1.096, 20.697], [2.821, 5.698, 16.661], [0.74, 10.406, 24.134], [7.745, 10.094, 13.194], [7.188, 10.393, 17.949], [0.197, 4.814, 16.573], [5.724, 0.125, 16.966], [8.895, 1.99, 13.582], [3.36, 1.245, 14.638], [4.999, 4.62, 17.661], [7.785, 6.981, 19.038], [0.531, 2.736, 15.043], [8.027, 3.355, 11.351], [6.479, 3.327, 15.989], [10.42, 0.058, 16.597], [2.183, 7.633, 18.565], [3.821, 3.566, 15.551], [1.528, 9.101, 11.622], [5.811, 6.924, 16.863], [9.954, 9.033, 17.303], [3.307, 5.462, 13.464]]}, "structure_after_r2SCAN": {"cell_angstrom": [10.5, 10.5, 30.0], "elements": "O O Si Si Si O O O Si O O Si O O Si O Si O Si Si O O O O O Si O Si O O O O Si O Si Si O O Si O O O O Si O O O O O O Si O O Si O O O O O O Si O Si O Si Si O O O Si Si O O O O O O O Hf O O Hf O Hf O Hf Hf O Hf O Hf Hf O O Hf O O O Hf O O O O O O Hf O O Hf O O Hf O O Hf O Hf O Hf O Hf Hf Hf O Hf O Hf O O O Hf O O O O O O O O O Hf O O Hf Ba O O Ge O Ba O O O O Ba Ge O O Ba Ba O Ba", "tags": "111000111001100110111010000111100000001000100111101011110011111010111000221111211121221112211211222122211221112111112111122122111212121122111112111111111111111111", "positions_angstrom": [[6.067, 6.144, 14.317], [9.629, 0.364, 11.1], [0.542, 5.929, 11.26], [5.177, 0.056, 7.054], [10.236, 8.836, 7.44], [8.065, 0.122, 8.753], [2.827, 4.09, 17.871], [3.68, 0.637, 10.399], [4.69, 9.142, 12.466], [1.141, 4.42, 7.833], [4.697, 5.555, 5.873], [1.721, 3.099, 11.746], [3.8, 10.233, 13.222], [2.021, 5.082, 5.469], [1.091, 3.98, 6.267], [1.239, 6.753, 12.42], [6.821, 7.224, 13.427], [6.965, 6.523, 7.017], [9.065, 9.984, 9.924], [4.586, 4.147, 9.384], [1.076, 6.2, 9.714], [5.476, 10.496, 8.617], [7.83, 6.738, 9.34], [4.266, 1.364, 6.655], [8.49, 2.088, 7.024], [3.159, 6.142, 5.999], [2.283, 10.496, 5.683], [5.297, 0.417, 10.174], [0.636, 4.323, 11.62], [1.733, 2.468, 10.253], [5.439, 4.205, 10.751], [9.384, 10.019, 6.644], [2.674, 8.983, 6.197], [4.204, 9.258, 6.774], [2.622, 1.268, 6.667], [8.585, 3.684, 6.68], [8.774, 4.814, 7.861], [2.877, 6.382, 7.586], [2.883, 1.706, 9.483], [6.706, 0.15, 6.448], [2.934, 7.616, 5.315], [1.292, 8.655, 7.028], [3.135, 3.427, 12.361], [8.154, 0.487, 7.175], [1.854, 2.555, 6.088], [8.288, 8.789, 10.788], [3.235, 4.958, 9.647], [5.898, 8.603, 13.49], [4.079, 2.676, 8.966], [9.471, 7.399, 7.247], [3.804, 5.07, 16.853], [7.084, 4.106, 6.09], [6.989, 6.784, 11.865], [8.304, 3.766, 12.761], [6.682, 3.228, 12.926], [8.239, 7.757, 14.04], [10.009, 3.853, 5.834], [5.543, 4.683, 8.237], [10.373, 0.745, 14.633], [9.496, 6.41, 11.271], [8.167, 7.178, 10.827], [6.223, 1.718, 10.629], [10.601, 2.174, 13.86], [2.164, 1.002, 8.227], [6.545, 3.172, 11.268], [2.068, 5.464, 8.65], [1.117, 1.849, 12.65], [5.684, 9.832, 11.296], [3.774, 7.991, 11.897], [8.352, 6.4, 7.879], [6.032, 5.204, 6.763], [10.206, 9.215, 9.02], [9.739, 4.488, 22.654], [2.233, 11.349, 22.036], [10.526, 2.937, 20.745], [10.611, 4.405, 18.445], [1.672, 1.641, 16.552], [9.726, 2.465, 16.761], [3.676, 9.749, 22.484], [8.635, 6.276, 16.535], [7.588, 5.918, 20.372], [9.299, 9.596, 18.935], [10.318, 9.833, 24.299], [6.306, 4.734, 21.613], [2.264, 2.754, 23.96], [3.445, 2.713, 22.298], [8.65, 2.462, 18.692], [5.367, 6.779, 21.476], [1.379, 7.455, 16.767], [4.493, 4.531, 22.45], [9.05, 2.57, 22.45], [1.037, 1.191, 20.352], [0.374, 9.574, 20.168], [7.174, 5.905, 23.195], [6.33, 11.665, 21.335], [8.729, 4.975, 13.704], [10.13, 8.183, 22.413], [7.576, 8.896, 24.226], [6.301, 7.769, 23.274], [6.527, 1.286, 15.168], [10.244, 11.324, 22.159], [1.869, 4.705, 22.161], [2.345, 9.801, 24.114], [7.207, 3.397, 22.627], [10.108, 1.061, 18.94], [0.99, 8.075, 23.874], [2.087, 7.964, 22.176], [2.558, 2.975, 20.424], [6.687, 8.007, 20.245], [2.568, 6.185, 20.267], [2.256, 6.18, 24.184], [4.099, 2.384, 19.076], [7.834, 9.948, 20.314], [0.482, 7.973, 15.087], [1.012, 3.699, 16.704], [5.251, 2.814, 20.796], [9.084, 6.392, 22.415], [10.702, 7.362, 18.432], [1.195, 4.634, 20.199], [5.142, 2.339, 17.344], [1.644, 7.984, 20.036], [3.387, 6.325, 22.475], [0.876, 4.537, 23.855], [5.02, 10.099, 16.91], [8.746, 9.692, 22.82], [10.26, 2.572, 24.142], [3.994, 9.746, 18.693], [10.233, 6.061, 20.58], [7.976, 4.258, 18.26], [7.743, 11.486, 22.818], [9.647, 6.468, 14.879], [10.28, 6.363, 24.195], [2.687, 0.956, 18.994], [5.76, 9.54, 22.037], [7.847, 8.009, 21.919], [3.25, 9.253, 20.555], [4.306, 7.916, 23.536], [4.672, 1.173, 22.722], [5.26, 8.242, 18.925], [5.182, 11.164, 19.586], [8.998, 5.953, 18.704], [7.924, 2.215, 20.494], [3.16, 6.574, 16.582], [1.052, 11.422, 23.748], [7.889, 10.525, 13.182], [7.591, 11.453, 17.834], [0.687, 5.605, 16.086], [6.138, 0.955, 16.815], [9.127, 2.465, 13.248], [3.678, 1.848, 14.562], [5.275, 5.304, 17.428], [8.084, 7.874, 18.704], [0.712, 3.384, 14.688], [8.088, 3.747, 11.119], [6.819, 4.055, 15.808], [10.583, 0.895, 16.431], [2.367, 8.642, 18.173], [3.724, 4.272, 15.445], [1.479, 9.332, 12.223], [6.143, 7.635, 16.583], [10.053, 9.855, 17.014], [3.578, 5.768, 13.224]]}, "run_times": ["melt and quench of 2 cells with the learned potential PET-MAD, 64 runs (162 atoms): 2,371 to 5,927 s each on 4 vCPUs (AMD EPYC, Intel Xeon).", "r²SCAN relaxation, 126 runs (162 atoms): 121 to 983 s each on 16 vCPUs (AMD EPYC, Intel Xeon).", "HSE06 single point, 4 runs (162 atoms): 377 to 1,024 s each on 16 vCPUs (AMD EPYC, Intel Xeon).", "r²SCAN relaxation (162 atoms): 635 s on 16 vCPUs (AMD EPYC)."]}